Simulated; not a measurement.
{"formula": "Ni2TaIn", "space_group": "P4/mmm", "property": "plasma frequency and Fermi velocity", "method": {"name": "r²SCAN", "program": "The DFT code and BoltzTraP2 26.3.1", "known_error": "In our tests on 28 metals, its plasma frequencies missed the measured ones by 13% in the median and were mostly too high, most of all in the magnets Fe and FeSn, at 1.7 and 2.6 times the measured."}, "notes": ["BoltzTraP2 interpolated the bands from 312 irreducible k-points. The sums over the Fermi surface are at 300 K, without spin–orbit coupling. The plasma frequency is Drude's, unscreened. All electrons are taken to have one mean free path λ, which isn't calculated. Correlations that make electrons heavier are left out."], "caution": "The crystal's structure or ground state is in some doubt; see the notes after the results.", "values": {"plasma_frequency_eV": 4.58, "rms_fermi_velocity_1e5_m_per_s": 5.42, "resistivity_times_mean_free_path_1e-16_ohm_m2": 13.4, "lowest_plasma_frequency_eV": 4.29, "highest_plasma_frequency_eV": 5.12, "resistivity_times_mean_free_path_along_best_axis_1e-16_ohm_m2": 11.1, "resistivity_times_mean_free_path_along_worst_axis_1e-16_ohm_m2": 15.0}, "structure": {"cell": {"a": 3.137, "c": 6.088}, "sites": [["Ni", "2g", 0, 0, 0.2155], ["Ta", "1c", 0.5, 0.5, 0], ["In", "1d", 0.5, 0.5, 0.5]], "relaxed_in": "r²SCAN", "starting_structure": "a calculated one from the Alexandria database"}, "ground_state": {"method": "r²SCAN", "program": "dft", "energy_above_hull_meV_per_atom": 85, "magnetic_order": "none"}, "notes_on_the_results": {"notes": ["The plasma frequency is 4.29 eV in the ab plane and 5.12 along c, with a root mean square of 4.58. On their own k-mesh, these sums have 0.41 states per eV and atom at the Fermi level.", "The resistivity times λ is 15.0 × 10⁻¹⁶ Ω m² in the ab plane and 11.1 along c, with a harmonic mean of 13.4.", "The remaining notes are on the crystal's structure and ground state.", "Another structure of this formula, one built by analogy in space group Fm-3m, lies 10 meV per atom below the crystal."]}, "run_times": {"this_property": ["r²SCAN single point with band energies, 3 runs (4 atoms, 810 k-points): from 13 s (bands at 126 k-points) to 15 s (bands at 320 k-points) on 4 vCPUs (Intel Xeon), summing to 41 s.", "BoltzTraP2, band interpolation and Boltzmann transport, 2 runs (4 atoms, 3 bands): 8 s (126 irreducible k-points) and 8 s (312 irreducible k-points) on 4 vCPUs (Intel Xeon).", "Together these used 3.8 vCPU-minutes."]}}